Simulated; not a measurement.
{"formula": "Ca2In3Sn3", "space_group": "Pmmm", "property": "relaxed structure and formation energy", "method": {"name": "r²SCAN", "program": "dft", "known_error": "On alloys and other crystals with few anions or none in our tests, it missed measured formation enthalpies by 0.05 eV per atom and volumes by 1.5% on average. Its competing phases and elements may have used one too. Put on one zero, their energies agreed within 0.13 meV per atom in nine of ten, but about one magnetic run in fifty ended in another state."}, "notes": ["A learned potential took the relaxation's first steps, and DFT finished it. No distortion of lower symmetry was looked for, except any that an order of spins or orbitals brings, so the crystal may be unstable against one.", "The values with spin–orbit coupling rest on a further run, with no atom moved. All the others leave it out.", "The hull is built from a list of measured and predicted phases of these elements, in the same method. Most of those were relaxed by a learned potential and then loosely by DFT, which in a few left the potential's cell as it was.", "The states at the Fermi level are averaged over about 0.1 eV.", "A label such as In1 counts that element's sites, in the structure's order.", "The formation energy is relative to fcc Ca, tetragonal In and grey Sn.", "r²SCAN puts grey tin, the reference for Sn, about 0.1 eV per atom too far below white tin, the metal (against the real difference in Mehl et al., arXiv:2010.07168). So a metal's formation energy can be about 0.1 eV too high for each Sn atom, as our fit to measured intermetallics also finds, with a wide scatter. That changes its energy above the hull only where elemental Sn is a competing phase."], "structure": {"cell": {"a": 4.658, "b": 4.872, "c": 9.24}, "sites": [["Ca", "2q", 0, 0, 0.2513], ["In", "1e", 0, 0.5, 0], ["In", "2t", 0.5, 0.5, 0.2473], ["Sn", "1b", 0.5, 0, 0], ["Sn", "1d", 0.5, 0, 0.5], ["Sn", "1g", 0, 0.5, 0.5]], "relaxed_in": "r²SCAN", "before_relaxation": {"source": "a calculated one, made by putting other elements into a structure from the Materials Project or the Crystallography Open Database and relaxing it with the learned potential PET-OMat", "space_group": "Pmmm", "cell": {"a": 4.734, "b": 4.805, "c": 9.465}, "sites": [["Ca", "2q", 0, 0, 0.2508], ["In", "1e", 0, 0.5, 0], ["In", "2t", 0.5, 0.5, 0.2452], ["Sn", "1b", 0.5, 0, 0], ["Sn", "1d", 0.5, 0, 0.5], ["Sn", "1g", 0, 0.5, 0.5]]}}, "values": {"formation_energy_eV_per_atom": -0.394, "energy_above_hull_meV_per_atom": 42, "cohesive_energy_eV_per_atom": 3.04, "band_gap_eV": 0.0, "states_at_fermi_level_per_eV_per_atom": 0.48, "unenhanced_sommerfeld_coefficient_mJ_per_K2_per_mol_of_atoms": 1.12, "density_g_per_cm3": 6.18, "volume_Å3_per_atom": 26.21, "magnetic_order": "none", "formation_energy_with_spin_orbit_eV_per_atom": -0.395, "band_gap_with_spin_orbit_eV": 0.0, "states_at_fermi_level_with_spin_orbit_per_eV_per_atom": 0.47, "dimensions_of_bonding": 3, "is_polar": false, "nearest_neighbours_Å": {"In–In": 3.26, "Ca–Sn": 3.27, "In–Sn": 3.3}, "neighbours": {"Ca": "6 Sn (2 at 3.27, 2 at 3.29 and 2 at 3.35 Å) and 6 In at 3.37 Å [cuboctahedron]", "In1": "4 In at 3.26 Å, 4 Ca at 3.37 Å and 4 Sn at 3.37 Å [cuboctahedron]", "In2": "2 In at 3.26 Å, 6 Sn (2 at 3.30, 2 at 3.34 and 2 at 3.37 Å) and 4 Ca at 3.37 Å [cuboctahedron]", "Sn1": "4 Ca at 3.29 Å and 8 In (4 at 3.34 and 4 at 3.37 Å) [cuboctahedron]", "Sn2": "4 Ca at 3.27 Å, 4 Sn at 3.37 Å and 4 In at 3.37 Å [cuboctahedron]", "Sn3": "4 In at 3.30 Å, 4 Ca at 3.35 Å and 4 Sn at 3.37 Å [cuboctahedron]"}, "lowest_mixture_of_other_formulas": [{"formula": "CaIn2", "space_group": "P6_3/mmc", "share_of_atoms": 0.562, "formation_energy_eV_per_atom": -0.594, "structure_is_from": "the Materials Project"}, {"formula": "Sn", "share_of_atoms": 0.25}, {"formula": "CaSn2", "space_group": "R-3m", "share_of_atoms": 0.188, "formation_energy_eV_per_atom": -0.548, "structure_is_by_analogy": true}], "energy_above_that_mixture_meV_per_atom": 42}, "notes_on_the_results": {"notes": ["No lower state came from starting with parallel or opposed spins."]}, "run_times": {"relaxation_and_ground_state": ["The learned potential PET-MAD, first guess at the structure, which DFT may not use (8 atoms): 10 s on 4 vCPUs (Intel Xeon).", "r²SCAN single point, 9 runs (8 atoms): from 7 s (150 k-points, light settings) to 24 s (450 k-points) on 4 vCPUs (AMD EPYC), summing to 2.6 min.", "r²SCAN single point, 2 runs (16 atoms, 96 k-points, spin-polarised, light settings): 14 to 15 s each on 16 vCPUs (AMD EPYC).", "r²SCAN relaxation, 2 runs (8 atoms): 9 s (180 k-points, 6 steps) and 18 s (450 k-points, 5 steps) on 16 vCPUs (AMD EPYC).", "r²SCAN single point with band energies (8 atoms, 216 k-points, bands at 203 k-points): 16 s on 16 vCPUs (AMD EPYC).", "r²SCAN single point with density of states (8 atoms, 108 k-points, 864-point k-mesh for the density of states): 10 s on 16 vCPUs (AMD EPYC).", "r²SCAN+SOC single point with density of states (8 atoms, 108 k-points, 864-point k-mesh for the density of states): 43 s on 16 vCPUs (AMD EPYC).", "Together these used 44 vCPU-minutes."]}}